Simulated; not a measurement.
{"material": "amorphous Al₀.₆Hf₀.₄O₁.₇ on GaP", "family": "amorphous insulators on silicon, germanium and other cubic channels", "design": {"channel": "GaP", "host": "Al", "guest": "Hf", "share": 0.4, "nitrogen": 0}, "what": "band alignment of amorphous Al₀.₆Hf₀.₄O₁.₇ and GaP(001), as the mean of 10 stacks", "method": "A stack is periodic, with two abrupt interfaces on GaP(001), and has no native oxide, interlayer, hydrogen or fixed charge. Both of the channel's faces end in Ga. The insulator has just enough extra anions to take the electrons of the faces' cut bonds. The insulator was melted and quenched between the faces by the learned potential PET-MAD, with every mass set to 25 u, under restraints that keep the channel whole, its back bonds free of anions, the anions apart and the film unpolarised. Then r²SCAN relaxed it for up to about eight steps at one k-point, with the channel's inner planes held, and lined up the two sides by the potentials at their atoms. The insulator's edges are medians over 6 cells of the glass alone, which PET-MAD quenched and r²SCAN relaxed. They are from PBE0 with 1/ε∞ of exact exchange, in one snapshot of PET-MAD's zero-point and 300 K vibrations. The channel's edges are HSE06's at r²SCAN's lattice, with the valence edge raised as spin–orbit coupling raises r²SCAN's. The code is our DFT code, but for the channel's lattice and spin–orbit shift and the glass's ε∞, which are VASP's. The optical permittivity is from r²SCAN in VASP.", "check_against_measurements": {"summary": "This method failed its check, against internal photoemission from one group on 12 channels and photoemission from seven groups on silicon. Between channels, a change in the insulator's conduction edge over the channel's valence edge was 0.68 eV off (root mean square), where 0.5 was allowed and predicting no change gives 0.70. A change of insulator was 0.69 eV off for electrons, against 0.64, and 0.87 for holes, against 0.92. Without silica, both were about twice as far off as predicting no change. Against internal photoemission, the conduction edges of insulators other than silica lay 0.5 eV too low on silicon, on average, and 0.5 eV too high on germanium. Barriers for holes were 0.7 eV too high on average, and Al₂O₃'s and HfO₂'s on silicon 0.9 to 2.3 eV too high. Nine of the alloy channels weren't compared, SiGe among them. The channel's gap, which the barrier for electrons subtracts, is unchecked, as are the density, the permittivity and the bonds.", "properties": {}}, "caveats": ["The potential feels no long-range field, and it sets where the ions near the interface end up, and so the interface's dipole. Melting eight pairs again in r²SCAN moved their mean barriers by up to 0.7 eV, and the standard errors leave that out.", "A stack has a gap if r²SCAN gives it over 0.3 eV at its one k-point. The others are averaged in, and the mean is unsound if they are the majority.", "By our own rule, a cell is partly crystallised if its cations' strongest Bragg peak is over half a perfect crystal's. Glassy ones have 0.15 to 0.4 of it, and some lie between.", "The hybrid's gaps of these glasses can miss those of real films by about 2 eV either way. Silica's is 9.9 eV against a measured 8.9 (Afanas'ev and Stesmans, 2000)."], "against_photoemission": "This very pair wasn't compared. In the check's Al₂O₃ on GaP, the insulator's conduction edge over the channel's valence edge is 0.21 eV below one group's measured value, and the barrier for holes is 1.27 eV above what follows from that group's gap of the insulator. This design may miss by another amount.", "percent_of_stacks_with_a_gap": 100.0, "channel_gap_ev": 2.237, "values": {"electron_barrier_ev": 1.929, "hole_barrier_ev": 2.645, "insulator_gap_ev": 6.811, "density_g_cm3": 5.74, "optical_permittivity": 3.253}, "standard_errors_of_sampling": {"electron_barrier_ev": 0.067, "hole_barrier_ev": 0.099, "insulator_gap_ev": 0.089, "density_g_cm3": 0.064, "optical_permittivity": 0.026}, "standard_deviation_between_stacks_ev": 0.172, "with_the_glass_edges_from": {"r2scan": {"electron_barrier_ev": 1.251, "hole_barrier_ev": 1.113}, "hse06": {"electron_barrier_ev": 1.471, "hole_barrier_ev": 1.895}, "dielectric_dependent_pbe0_at_rest": {"electron_barrier_ev": 2.02, "hole_barrier_ev": 2.651}}, "partly_crystallised_but_counted_with_the_rest": {"stacks": "0 of 10", "cells_of_the_glass": "0 of 6"}, "definitions": "The barrier for holes is the channel's valence edge less the insulator's, and that for electrons is the insulator's conduction edge less the channel's. By our own rule, the glass's valence edge passes over one filled level for every 20 anions, which in oxides usually puts it 0.2 to 0.7 eV under the highest, and with nitrogen can put it further. Its conduction edge passes over up to as many empty levels that are spread over fewer than ten atoms.", "run_times": ["r²SCAN and HSE06 on the channel's crystal in our DFT code (8 atoms): 15 s on 16 vCPUs (AMD EPYC).", "melt, quench and vibrations of the glass with PET-MAD, 6 runs (108 atoms): 1,012 to 2,528 s each on 4 vCPUs (AMD EPYC, Intel Xeon).", "r²SCAN relaxation of the glass in our DFT code, 6 runs (108 atoms): 90 to 277 s each on 16 vCPUs (AMD EPYC, Intel Xeon).", "levels of the glass in our DFT code, once with HSE06 and twice with dielectric-dependent PBE0, 6 runs (108 atoms): 257 to 540 s each on 16 vCPUs (AMD EPYC, Intel Xeon).", "melt and quench of the insulator on the channel with PET-MAD, 10 runs (235 atoms): 700 to 1,082 s each on 16 vCPUs (AMD EPYC, Intel Xeon).", "r²SCAN relaxation of the stack in our DFT code, 10 runs (235 atoms): 134 to 686 s each on 16 vCPUs (AMD EPYC, Intel Xeon)."]}